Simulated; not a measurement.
{"formula": "SrRuO3", "space_group": "Pm-3m", "property": "surface energy and work function", "of": {"face": "(2 1 0)", "terminations": ["SrO, with RuO2 at 0.88 Å beneath it as cut", "RuO2, with SrO at 0.88 Å beneath it as cut"]}, "method": {"name": "r²SCAN on a slab", "program": "dft", "known_error": "In our r²SCAN tests on four faces of Fe and Ni, work functions were 0.25 to 1.0 eV too low, and Fe's mean surface energy matched measurement; other magnets' are untested."}, "notes": ["Those differ slightly, which adds to the error of any difference between the runs, and can by itself fail a check.", "The surface stress is rough: in our test on one face of a metal, it went from 0.8 to 1.9 N/m with the mesh and the thickness.", "The moments are sizes, for each element's outermost atoms, however deep those lie. Each is within a sphere whose radius is about 0.4 of its atom's shortest bond, so a change in that bond at the face changes the value by that alone.", "The cut breaks 28.8 Sr–O (2.78 Å) and 8.7 Ru–O (1.97 Å) bonds per nm², for the two new faces together.", "The slab's two sides differ, so its energy and stress are their means, and any pair of numbers is in the order of the terminations.", "The slab is bare and stoichiometric. A learned potential (PET-OMat) chose its cut and starting positions, from which r²SCAN relaxed it, with its middle held. A reconstruction may have been missed, and no other thickness was tried.", "The remaining notes are on the crystal's structure and ground state.", "A real form can lie above another if it is made at high pressure or temperature. DFT can also misrank two forms, as r²SCAN puts rutile above anatase, and hcp Co above bcc.", "Without a U, r²SCAN can turn an insulating oxide or halide with moments into a metal.", "r²SCAN can give a metal moments that are too large, or that the real one lacks, and can choose the wrong order."], "caution": "Some of these results are doubtful; see the notes after them.", "structure": {"cell": {"a": 3.938}, "sites": [["Sr", "1a", 0, 0, 0], ["Ru", "1b", 0.5, 0.5, 0.5], ["O", "3c", 0, 0.5, 0.5]], "relaxed_in": "r²SCAN", "starting_structure": "a calculated one from the Materials Project", "slab": {"atoms": 30, "thickness_A": 10.6, "surface_cell": {"a": 3.94, "b": 8.81, "gamma": 90.0}}}, "values": {"mean_surface_energy_J_per_m2": 1.33, "work_function_eV": [2.57, 5.01], "mean_tensile_surface_stress_averaged_over_directions_N_per_m": -0.2, "outer_atoms_move_out_from_slab_middle_A": [{"O": -0.18, "Sr": -0.36}, {"Ru": -0.5, "O": {"least": -0.46, "greatest": -0.2}}], "moment_within_spheres_of_topmost_atoms_μB": [{"Ru": 0.99}, {"Ru": 1.06}], "their_moment_within_spheres_in_the_crystal_μB": [{"Ru": 1.17}, {"Ru": 1.17}]}, "measured": ["Measured on SrRuO3 (perovskite, Pnma): work function 5.2 eV.", "Measured on SrRuO3 (Pnma): work function 4.95 eV.", "Measured on SrRuO3 (Pnma): work function 5.3 eV (approximate value).", "Measured on SrRuO3 (Pnma): work function 5.3 eV."], "ground_state": {"method": "r²SCAN", "program": "dft", "energy_above_hull_meV_per_atom": 26, "magnetic_order": "ferromagnetic"}, "notes_on_the_results": {"notes": ["The slab was started in the crystal's magnetic order, and no other was tried, but the spins of some Ru atoms near a face turned over.", "Another cut of this face gives 1.26 J/m², as the mean of its two sides.", "Another cut of this face gives 1.37 J/m².", "The remaining notes are on the crystal's structure and ground state.", "The crystal lies 26 meV per atom above another structure of this formula, one from the Materials Project in space group Pnma.", "The ground state leaves out spin–orbit coupling, which is strong on Ru, and can change or remove the moments, and with them the order and any gap."]}, "run_times": {"this_property": ["The learned potential PET-OMat, first guess at the structure, which DFT may not use (5 atoms): 8 s on 4 vCPUs (AMD EPYC).", "The learned potential PET-OMat, screening and relaxations of candidate slabs, 3 runs (at most 96 atoms): from 63 s (1 face) to 4.1 min (7 faces) on 16 vCPUs (AMD EPYC), summing to 7.7 min.", "r²SCAN relaxation in a fixed cell, 3 runs (spin-polarised, cell with vacuum): from 25 s (15 atoms, 100 k-points, 7 steps) to 6.0 min (80 atoms, 21 k-points, 7 steps) on 16 vCPUs (AMD EPYC), summing to 9.4 min.", "r²SCAN single point, 8 runs (spin-polarised): from 19 s (15 atoms, 196 k-points, cell with vacuum) to 8.8 min (80 atoms, 40 k-points, cell with vacuum) on 16 vCPUs (AMD EPYC), summing to 25 min.", "r²SCAN single point, 3 runs (5 atoms, spin-polarised): from 27 s (3,332 k-points) to 1.7 min (5,000 k-points) on 4 vCPUs (AMD EPYC), summing to 3.4 min.", "r²SCAN relaxation in a fixed cell, 3 runs (spin-polarised, cell with vacuum): from 16 min (40 atoms, 49 k-points, 9 steps) to 27 min (30 atoms, 50 k-points, 6 steps) on 16 vCPUs (AMD EPYC), summing to 62 min.", "Together these used 28 vCPU-hours.", "These runs were for 6 cuts of its faces together."]}}